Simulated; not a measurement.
{"material": "amorphous SiO₂/largely crystalline HfO₂ with an oxide layer of 75% Tl and 25% Al", "family": "dipole layers between amorphous silica and largely crystalline hafnia", "design": {"dopant": "Al", "codopant": "Tl", "share": 75}, "added_cations_1e14_per_cm2": {"Al": 1.81, "Tl": 5.44}, "method": "Learned potentials made this structure. NEP89 quenched the two films, and PET-MAD relaxed them, and then, with every mass set to 25 u, melted the middle of the stack at 5000 K, held it at 3200 K for 4.5 ps, cooled it to 1400 K in 9 ps and then to 100 K, and relaxed it. r²SCAN at 500 eV (PAW, Γ point, dipole correction) then relaxed it for up to 12 steps, towards 0.12 eV/Å. Atoms tagged 0 stayed where the potentials put them, and those tagged 2 moved as one body. The undoped stacks' and crystalline oxides' values were calculated beforehand in the DFT code, with the same PAW files. A threshold shift is the vacuum step of a blank, which is the same stack with a layer of HfO₂, less this stack's.", "check_against_measurements": "This method missed its check: for six elements, differences between mean shifts were 0.32 V off, where 0.25 was allowed and predicting no change gives 0.44. That supports a large change's direction, and not its size. The other quantities are unchecked. Measured with Al alone, in other stacks: +40 mV for each 10¹⁴/cm² (Suarez-Segovia et al., IEEE Electron Device Letters), and +0.12 V for 0.56 nm of its oxide (Zheng et al., IEEE Transactions on Electron Devices, 2022). No measured shift was compared for Tl.", "limits": "There is no silicon channel, gate metal or fixed charge, and the layer was put at the interface by hand. The potentials have no explicit long-range electrostatics. PET-MAD's energies favour large dipoles more than r²SCAN's do, so it probably exaggerates differences between layers. The slab's free faces can set its gap. The melt's height is fixed by an assumed volume for each oxide, which the added thickness mostly repeats.", "note": "This is one small glass. Its step scatters from glass to glass by 0.6 to 1.2 V, depending on the layer, so only the mean of many is a prediction. A state's shares are as the DFT code divides it among the atoms, and another division would give other shares.", "zero_of_the_shifts": "The blank only adds HfO₂ to HfO₂, which should shift nothing, yet its vacuum step lies 0.26 ± 0.05 V from that of the stack with no layer, for an unknown cause. So the zero of these shifts is unsure by about that much, and those from the blank were mostly more negative than the measured ones.", "threshold_shift_of_all_cells_V": {"mean": -1.077, "standard_error": 0.091, "cells": 123, "mean_from_the_stack_with_no_layer": -0.815}, "r2SCAN": {"vacuum_step_hafnia_less_silica_eV": -1.28, "slab_gap_eV": 3.493, "highest_filled_state_shares": {"O": 0.68, "Si": 0.02, "Hf": 0.02, "Tl": 0.28, "Al": 0.0}, "lowest_empty_state_shares": {"O": 0.41, "Si": 0.0, "Hf": 0.54, "Tl": 0.04, "Al": 0.01}, "threshold_shift_V": -0.313, "largest_force_left_eV_per_angstrom": 0.1, "dopants": {"Al": {"effective_coordination_number": 3.97, "oxygen_bond_angstrom": 1.772, "share_of_its_oxygens_on_Si": 0.12, "share_of_its_oxygens_on_Hf": 0.88}, "Tl": {"effective_coordination_number": 3.62, "oxygen_bond_angstrom": 2.67, "share_of_its_oxygens_on_Si": 0.42, "share_of_its_oxygens_on_Hf": 0.68}}, "Si_O_Si_bridges": 45, "oxygens_on_one_Si": 6, "O_O_bonds": 0}, "structure_from_the_learned_potentials": {"cell_angstrom": [10.5, 10.5, 29.0], "elements": "O O O Si O O Si O O Si Si Si O O Si Si O Si O Si O Si Si Si O O Si O Si O O O Si Si O O Si O O Si O O Si O O O O O O O O O O Si O Si Si O O Si O O O O O O O O Si O O O O O O O Hf Hf Hf Hf Hf Hf O Hf O Hf O O O O Hf O Hf O O O Hf O O Hf O O O O O O Hf Hf O O O O Hf Hf O O O O O O O O O O Hf O O O O O Hf Hf Hf Hf O Hf O Hf O O O O O Hf O O Tl O O Al Tl Tl Tl O Tl Tl O Al", "tags": "10010000100000111011110111110010001010000100001011110011000110000111010121122221211111121222112222112211111121212121211121222121221122221212122111111111111111", "positions_angstrom": [[10.041, 9.573, 16.67], [1.394, 6.51, 7.513], [8.62, 4.161, 5.256], [0.773, 5.967, 10.876], [8.257, 10.079, 8.796], [5.277, 7.773, 5.728], [3.845, 8.242, 6.296], [9.301, 0.424, 6.694], [4.966, 8.052, 10.396], [4.896, 7.31, 9.006], [1.675, 0.043, 8.882], [8.517, 4.153, 8.384], [9.757, 8.275, 7.427], [2.667, 0.768, 7.844], [7.891, 10.275, 10.332], [7.084, 2.324, 11.256], [5.984, 1.935, 12.348], [6.628, 7.547, 6.582], [4.415, 5.786, 9.456], [2.771, 0.155, 11.98], [4.014, 3.005, 9.984], [8.053, 7.972, 12.178], [4.367, 3.67, 6.299], [5.464, 9.146, 11.442], [8.262, 1.173, 11.093], [10.111, 4.85, 11.177], [8.511, 5.005, 11.187], [0.707, 7.594, 14.911], [2.022, 5.938, 6.131], [6.277, 7.185, 8.148], [8.591, 9.008, 11.056], [3.202, 4.806, 6.164], [3.911, 0.792, 6.834], [8.727, 9.536, 7.345], [6.491, 2.412, 9.729], [3.847, 7.892, 7.9], [10.36, 6.958, 13.694], [3.892, 2.138, 5.876], [4.679, 3.568, 7.888], [0.535, 7.675, 8.234], [0.061, 2.708, 6.425], [7.772, 3.702, 11.821], [7.195, 4.681, 5.926], [7.486, 8.92, 6.514], [1.434, 8.998, 8.478], [0.747, 5.16, 5.414], [9.157, 8.107, 13.356], [3.81, 9.864, 6.053], [0.255, 7.021, 9.726], [6.279, 10.206, 10.54], [6.52, 8.483, 12.525], [3.382, 1.596, 12.551], [7.202, 4.192, 7.464], [10.064, 4.243, 6.075], [7.936, 6.427, 11.716], [3.693, 4.622, 10.397], [5.148, 2.332, 8.816], [7.341, 6.294, 5.865], [0.371, 0.977, 8.68], [4.754, 1.889, 13.428], [2.294, 0.17, 10.398], [2.702, 7.331, 5.541], [9.688, 4.899, 7.527], [8.979, 2.593, 8.5], [5.714, 4.137, 5.448], [2.064, 5.11, 10.395], [4.046, 4.706, 11.955], [8.084, 4.992, 9.646], [9.943, 1.676, 7.549], [0.828, 6.74, 12.344], [5.21, 1.019, 7.83], [4.155, 9.73, 12.136], [10.042, 0.719, 23.744], [9.439, 5.639, 13.92], [1.171, 1.15, 18.537], [1.293, 3.112, 21.728], [3.046, 4.529, 22.209], [1.293, 1.867, 23.316], [8.299, 7.111, 23.319], [5.747, 2.311, 16.11], [6.545, 4.53, 22.209], [10.131, 5.394, 18.295], [10.213, 9.398, 19.975], [6.574, 5.718, 18.069], [0.853, 7.223, 17.802], [4.776, 2.989, 19.416], [10.156, 5.012, 16.378], [8.304, 8.361, 21.737], [5.494, 3.919, 17.632], [1.295, 5.64, 21.929], [10.046, 9.776, 22.222], [1.296, 8.361, 21.736], [1.546, 2.961, 19.633], [10.027, 3.958, 20.039], [10.049, 8.408, 23.699], [3.044, 8.41, 23.692], [8.294, 1.864, 23.314], [3.043, 3.162, 23.684], [4.902, 6.833, 17.889], [8.453, 4.789, 15.498], [10.044, 3.16, 23.689], [4.794, 0.391, 21.925], [1.347, 4.284, 18.228], [6.442, 1.699, 19.591], [6.563, 7.23, 19.844], [8.446, 6.835, 18.053], [8.467, 7.926, 19.666], [4.64, 7.908, 19.538], [4.796, 5.644, 21.921], [8.95, 1.71, 18.533], [6.542, 3.161, 23.68], [6.444, 4.352, 20.035], [3.042, 9.778, 22.218], [9.94, 0.098, 18.358], [3.049, 5.967, 23.737], [8.269, 4.345, 18.056], [8.296, 0.388, 21.93], [2.852, 9.389, 19.967], [4.266, 1.73, 17.593], [3.174, 4.143, 20.09], [3.044, 0.721, 23.74], [10.151, 6.737, 20.039], [1.292, 0.389, 21.931], [4.792, 3.117, 21.726], [6.544, 9.778, 22.218], [7.408, 3.128, 15.337], [6.546, 5.967, 23.737], [3.219, 1.673, 19.884], [8.3, 3.112, 21.728], [8.297, 5.64, 21.925], [3.122, 0.252, 18.391], [8.112, 3.092, 19.598], [4.793, 1.867, 23.31], [4.797, 7.114, 23.316], [10.045, 5.966, 23.742], [10.046, 4.527, 22.214], [7.911, 9.698, 18.84], [1.296, 7.112, 23.32], [6.744, 0.777, 16.852], [6.547, 8.409, 23.689], [5.065, 9.772, 18.724], [4.795, 8.366, 21.733], [6.542, 0.721, 23.738], [1.379, 7.815, 19.718], [2.293, 9.419, 17.023], [7.006, 5.943, 16.113], [2.98, 5.437, 16.75], [3.007, 6.813, 19.868], [4.622, 3.219, 14.372], [0.884, 8.415, 16.479], [10.116, 0.31, 13.776], [7.556, 8.916, 15.908], [3.944, 9.081, 14.93], [1.682, 10.115, 12.98], [2.184, 3.943, 13.375], [5.592, 5.426, 13.561], [5.099, 0.836, 14.618], [6.533, 0.28, 18.492]]}, "structure_after_r2SCAN": {"cell_angstrom": [10.5, 10.5, 29.0], "elements": "O O O Si O O Si O O Si Si Si O O Si Si O Si O Si O Si Si Si O O Si O Si O O O Si Si O O Si O O Si O O Si O O O O O O O O O O Si O Si Si O O Si O O O O O O O O Si O O O O O O O Hf Hf Hf Hf Hf Hf O Hf O Hf O O O O Hf O Hf O O O Hf O O Hf O O O O O O Hf Hf O O O O Hf Hf O O O O O O O O O O Hf O O O O O Hf Hf Hf Hf O Hf O Hf O O O O O Hf O O Tl O O Al Tl Tl Tl O Tl Tl O Al", "tags": "10010000100000111011110111110010001010000100001011110011000110000111010121122221211111121222112222112211111121212121211121222121221122221212122111111111111111", "positions_angstrom": [[10.284, 9.049, 16.438], [1.394, 6.51, 7.513], [8.62, 4.161, 5.256], [0.783, 5.838, 10.73], [8.257, 10.079, 8.796], [5.277, 7.773, 5.728], [3.845, 8.242, 6.296], [9.301, 0.424, 6.694], [5.018, 8.008, 10.41], [4.896, 7.31, 9.006], [1.675, 0.043, 8.882], [8.517, 4.153, 8.384], [9.757, 8.275, 7.427], [2.667, 0.768, 7.844], [7.956, 10.263, 10.344], [7.105, 2.305, 11.207], [5.972, 1.868, 12.234], [6.628, 7.547, 6.582], [4.417, 5.779, 9.434], [2.797, 0.084, 11.964], [4.034, 2.963, 9.974], [8.142, 7.93, 12.161], [4.367, 3.67, 6.299], [5.543, 9.107, 11.432], [8.303, 1.179, 11.064], [10.114, 4.73, 11.011], [8.526, 4.963, 11.158], [0.907, 7.154, 14.73], [2.022, 5.938, 6.131], [6.277, 7.185, 8.148], [8.685, 9.022, 11.095], [3.202, 4.806, 6.164], [3.911, 0.792, 6.834], [8.727, 9.536, 7.345], [6.519, 2.413, 9.682], [3.847, 7.892, 7.9], [10.441, 6.691, 13.543], [3.892, 2.138, 5.876], [4.679, 3.568, 7.888], [0.535, 7.675, 8.234], [0.061, 2.708, 6.425], [7.764, 3.683, 11.811], [7.195, 4.681, 5.926], [7.486, 8.92, 6.514], [1.434, 8.998, 8.478], [0.747, 5.16, 5.414], [9.272, 7.912, 13.333], [3.81, 9.864, 6.053], [0.233, 6.971, 9.68], [6.348, 10.157, 10.528], [6.608, 8.449, 12.515], [3.374, 1.536, 12.523], [7.202, 4.192, 7.464], [10.064, 4.243, 6.075], [7.992, 6.41, 11.657], [3.698, 4.591, 10.349], [5.148, 2.332, 8.816], [7.341, 6.294, 5.865], [0.371, 0.977, 8.68], [4.789, 1.771, 13.343], [2.27, 0.144, 10.404], [2.702, 7.331, 5.541], [9.688, 4.899, 7.527], [8.979, 2.593, 8.5], [5.714, 4.137, 5.448], [2.068, 5.001, 10.235], [4.01, 4.706, 11.913], [8.03, 4.975, 9.635], [9.943, 1.676, 7.549], [0.881, 6.576, 12.193], [5.21, 1.019, 7.83], [4.213, 9.711, 12.061], [10.407, 0.06, 23.486], [9.513, 5.365, 13.697], [1.471, 0.596, 18.361], [1.658, 2.453, 21.47], [3.41, 3.87, 21.952], [1.658, 1.207, 23.058], [8.663, 6.452, 23.062], [6.014, 1.826, 15.916], [6.91, 3.871, 21.951], [10.472, 4.782, 17.988], [10.553, 8.79, 19.714], [6.907, 5.137, 17.868], [1.122, 6.603, 17.528], [5.102, 2.379, 19.201], [10.447, 4.385, 16.061], [8.669, 7.701, 21.479], [5.799, 3.367, 17.433], [1.659, 4.98, 21.671], [10.41, 9.116, 21.964], [1.661, 7.702, 21.478], [1.874, 2.389, 19.375], [10.386, 3.323, 19.766], [10.413, 7.748, 23.441], [3.409, 7.75, 23.434], [8.659, 1.205, 23.056], [3.407, 2.503, 23.427], [5.29, 6.312, 17.614], [8.714, 4.231, 15.221], [10.408, 2.501, 23.432], [5.158, -0.268, 21.668], [1.688, 3.692, 17.939], [6.787, 1.106, 19.34], [6.916, 6.628, 19.593], [8.781, 6.256, 17.776], [8.827, 7.323, 19.405], [4.987, 7.336, 19.281], [5.161, 4.984, 21.663], [9.23, 1.128, 18.198], [6.906, 2.502, 23.422], [6.803, 3.738, 19.792], [3.407, 9.118, 21.961], [10.251, -0.463, 18.126], [3.414, 5.308, 23.48], [8.596, 3.762, 17.802], [8.661, -0.272, 21.672], [3.225, 8.776, 19.769], [4.538, 1.189, 17.412], [3.519, 3.549, 19.828], [3.408, 0.062, 23.483], [10.507, 6.12, 19.766], [1.657, -0.27, 21.673], [5.156, 2.458, 21.468], [6.908, 9.119, 21.96], [7.68, 2.566, 15.058], [6.91, 5.308, 23.479], [3.543, 1.062, 19.718], [8.665, 2.453, 21.47], [8.661, 4.981, 21.668], [3.44, -0.313, 18.236], [8.454, 2.49, 19.333], [5.157, 1.208, 23.052], [5.162, 6.454, 23.058], [10.41, 5.306, 23.484], [10.41, 3.868, 21.956], [8.234, 9.122, 18.614], [1.661, 6.453, 23.063], [6.965, 0.227, 16.584], [6.912, 7.75, 23.432], [5.396, 9.208, 18.487], [5.16, 7.706, 21.476], [6.906, 0.061, 23.481], [1.719, 7.235, 19.426], [2.482, 8.835, 16.982], [7.275, 5.338, 15.889], [3.34, 4.938, 16.563], [3.342, 6.221, 19.501], [4.753, 3.033, 14.359], [1.109, 7.878, 16.305], [10.21, 0.084, 13.927], [7.674, 8.195, 15.823], [3.956, 8.845, 14.649], [1.792, 9.961, 13.009], [2.196, 3.84, 13.339], [5.536, 5.391, 13.596], [5.161, 0.594, 14.403], [6.864, -0.289, 18.228]]}, "run_times": ["melt and quench of 2 cells with the learned potential PET-MAD, 64 runs (158 atoms): 2,006 to 5,754 s each on 4 vCPUs (AMD EPYC, Intel Xeon).", "r²SCAN relaxation, 123 runs (158 atoms): 98 to 1,261 s each on 16 vCPUs (AMD EPYC, Intel Xeon).", "HSE06 single point, 4 runs (158 atoms): 378 to 661 s each on 16 vCPUs (AMD EPYC, Intel Xeon)."]}